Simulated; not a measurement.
{"formula": "La2Ag2O2TeSe", "space_group": "P4mm", "property": "Raman spectrum", "method": {"name": "harmonic modes at Γ, from force constants, Born charges and Raman tensors by perturbation theory in r²SCAN, with Placzek's formula for a powder's areas at 532 nm and 300 K, off resonance", "program": "The DFT code, with our own scripts for the modes, their symmetries and their areas", "known_error": "In our tests on 40 insulators, half of 110 measured Raman lines were met within 1.4%, and nine in ten within 7%; the line of largest area was the one that is measured strongest in 8 of 10 crystals (whose spectra we took from memory), and no efficiency was set against a measured one."}, "notes": ["Strongest means of largest area. Widths aren't calculated, and a narrow line may stand taller.", "Only a few kinds of bond are examined in naming a mode's motion, so it may also stretch others.", "Stability away from Γ wasn't calculated.", "The values leave out spin–orbit coupling.", "The remaining notes are on the crystal's structure and ground state.", "r²SCAN puts Cu's and Ag's filled d levels too high, so such a compound's gap is typically 0.6 to 1.1 eV too narrow, and can close.", "With spin–orbit coupling a gap in r²SCAN is usually too narrow, so it needn't be nearer the real one than the gap without."], "caution": "Some of these results are doubtful; see the notes after them.", "values": {"lines_allowed_by_symmetry": 14, "strongest_line_cm-1": 74, "strongest_line_percent_of_area": 41, "strongest_line_efficiency_1e-9_per_cm_per_sr": 960, "total_efficiency_1e-9_per_cm_per_sr": 2400, "lines": [{"frequency_cm-1": 44, "symmetry": "E", "area_percent_of_strongest": null, "kinetic_energy_and_motion": "Ag 63%, La 33%"}, {"frequency_cm-1": 69, "symmetry": "B1", "area_percent_of_strongest": 40, "kinetic_energy_and_motion": "Ag 100%"}, {"frequency_cm-1": 74, "symmetry": "E", "area_percent_of_strongest": 100, "kinetic_energy_and_motion": "Te 43%, Ag 37%"}, {"frequency_cm-1": 79, "symmetry": "A1", "area_percent_of_strongest": 5, "kinetic_energy_and_motion": "La 53%, Ag 31%"}, {"frequency_cm-1": 88, "symmetry": "E", "area_percent_of_strongest": 11, "kinetic_energy_and_motion": "Se 46%, Te 22%, La 18%"}, {"frequency_cm-1": 115, "symmetry": "E", "area_percent_of_strongest": "<1", "kinetic_energy_and_motion": "La 45%, Ag 39%"}, {"frequency_cm-1": 125, "symmetry": "E", "area_percent_of_strongest": 3, "kinetic_energy_and_motion": "La 51%, Ag 17%, Se 17%"}, {"frequency_cm-1": 128, "symmetry": "A1", "area_percent_of_strongest": 6, "kinetic_energy_and_motion": "Te 60%, Ag 35%"}, {"frequency_cm-1": 146, "symmetry": "A1", "area_percent_of_strongest": 15, "kinetic_energy_and_motion": "Se 74%"}, {"frequency_cm-1": 183, "symmetry": "A1", "area_percent_of_strongest": 3, "kinetic_energy_and_motion": "La 89%"}, {"frequency_cm-1": 277, "symmetry": "E", "area_percent_of_strongest": "<1", "kinetic_energy_and_motion": "O 91%; stretches La–O"}, {"frequency_cm-1": 298, "symmetry": "B1", "area_percent_of_strongest": 32, "kinetic_energy_and_motion": "O 100%; stretches La–O"}, {"frequency_cm-1": 399, "symmetry": "E", "area_percent_of_strongest": 31, "kinetic_energy_and_motion": "O 100%; stretches La–O"}, {"frequency_cm-1": 421, "symmetry": "A1", "area_percent_of_strongest": "<1", "kinetic_energy_and_motion": "O 91%; stretches La–O"}], "optical_modes_by_where_symmetry_allows_them": {"Raman": "2B1", "Raman and infrared": "5A1 + 7E"}, "mean_electronic_permittivity": 7.1}, "structure": {"cell": {"a": 4.183, "c": 9.701}, "sites": [["Ag", "2c", 0.5, 0, 0], ["La", "1a", 0, 0, 0.3555], ["La", "1b", 0.5, 0.5, 0.5995], ["O", "2c", 0.5, 0, 0.4788], ["Te", "1a", 0, 0, 0.7943], ["Se", "1b", 0.5, 0.5, 0.1888]], "relaxed_in": "r²SCAN", "starting_structure": "a calculated one from the Open Quantum Materials Database"}, "ground_state": {"method": "r²SCAN", "program": "dft", "energy_above_hull_meV_per_atom": 3, "magnetic_order": "none"}, "notes_on_the_results": {"notes": ["Its lines under 50 cm⁻¹ aren't counted among the strongest, in the shares or in the efficiencies. They lie close to the laser's own line, and their areas go nearly as the inverse square of an unsure frequency. As calculated, and in percent of the strongest line above 50 cm⁻¹, the area is under 1 at 44 cm⁻¹.", "With a least direct gap of only 1.64 eV in r²SCAN, the Raman strengths are rough, and in our test a gap of 1.2 eV gave ZnO the wrong strongest line. They grow fast as a gap narrows, so any error in the gap shows in them, and a laser of 2.33 eV that is near the real gap, or above it, gives other strengths, by resonance.", "Polar modes are given at their transverse frequencies, with only the Raman area that is scattered within about 15 cm⁻¹ of those. Their longitudinal and oblique waves scatter at other frequencies, up to 510 cm⁻¹, and are left out of the lines, the total and the shares."]}, "run_times": {"this_property": ["r²SCAN DFPT Γ-point phonons, permittivity and Born charges with their ground state (8 atoms, 100 k-points, further k-points of its own for the field's response): 39 s on 16 vCPUs (AMD EPYC).", "r²SCAN DFPT Raman tensors and χ⁽²⁾ with their ground state (8 atoms, 108 k-points, 324-point k-mesh for the density and further k-points of its own for the field's response): 5.1 min on 16 vCPUs (AMD EPYC).", "Together these used 92 vCPU-minutes."]}}